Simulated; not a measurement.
{"material": "amorphous C₆₂B₃₈ at 3.042 g/cm³", "nominal_atomic_percent": {"B": 38.0, "C": 62.0}, "how_its_cells_were_made": "Learned potentials (NEPs) cooled 6 melts of about 100 atoms (starting temperature 4500 to 4900 K) at 10 to 160 K/ps, at the stated density. Of several coolings of each, the amorphous one of lowest energy was annealed by the learned potential PET-MAD. The amorphous ones were 6 from NEP89. VASP, in r²SCAN+rVV10 without spin, then relaxed each glass's atoms at 0 K. Springs hindered gas molecules from forming while it was hot. The density is an input. So fast a quench leaves far more dangling bonds than a real film has, and the composition may really crystallise or unmix.", "cell": "Number 3 of 6. One cell's values scatter about the glass's.", "atoms_in_the_cell": {"B": 38, "C": 62}, "structure": {"method": "A learned potential's quench, last relaxed in r²SCAN+rVV10 by our DFT code.", "cubic_cell_side_angstrom": 8.576, "positions_angstrom": {"B": [[0.52, 4.26, 5.33], [8.34, 0.55, 4.53], [5.74, 2.96, 2.39], [2.36, 3.44, 7.12], [2.42, 5.93, 6.29], [1.85, 4.43, 3.8], [3.12, 3.51, 2.66], [0.93, 4.32, 0.98], [3.5, 0.83, 6.45], [0.77, 6.73, 4.29], [1.29, 7.48, 2.0], [6.36, 3.52, 7.48], [5.42, 1.77, 8.15], [0.51, 3.18, 6.61], [5.73, 8.07, 8.08], [6.76, 5.18, 4.7], [6.82, 6.5, 1.17], [4.35, 3.99, 5.72], [8.45, 4.97, 7.36], [2.23, 4.82, 1.94], [7.34, 8.25, 2.69], [3.4, 3.91, 8.46], [7.25, 6.64, 5.65], [4.45, 6.02, 7.21], [3.19, 2.15, 1.24], [6.08, 5.26, 7.01], [7.24, 0.95, 0.7], [5.06, 4.93, 8.51], [8.17, 4.01, 2.24], [7.52, 1.01, 6.83], [8.16, 3.22, 0.67], [6.8, 6.84, 3.9], [4.78, 1.73, 4.79], [1.8, 1.73, 4.5], [0.73, 1.37, 8.18], [5.27, 1.18, 2.13], [2.75, 5.78, 4.55], [5.71, 3.35, 0.5]], "C": [[5.64, 5.82, 3.87], [6.5, 7.9, 5.13], [3.4, 8.13, 7.52], [0.79, 4.99, 2.54], [1.57, 2.16, 7.21], [1.99, 1.27, 6.06], [2.44, 3.49, 1.1], [5.02, 5.34, 2.59], [3.95, 6.41, 2.29], [4.78, 2.21, 1.03], [3.56, 5.46, 8.51], [6.87, 3.1, 5.5], [6.56, 0.75, 7.96], [5.66, 7.73, 0.98], [7.68, 2.54, 6.64], [1.32, 5.54, 5.07], [8.53, 1.71, 0.92], [0.09, 7.63, 8.08], [7.5, 6.87, 8.39], [4.78, 7.51, 7.04], [1.32, 6.86, 8.21], [7.74, 3.98, 4.62], [0.52, 6.44, 2.79], [2.8, 0.73, 1.56], [4.08, 3.13, 4.41], [4.36, 1.92, 7.1], [4.2, 0.3, 4.97], [2.61, 2.97, 4.01], [4.0, 0.3, 2.49], [0.25, 0.15, 7.23], [3.81, 3.18, 7.03], [6.74, 3.93, 1.57], [0.93, 8.16, 4.78], [3.49, 6.84, 3.71], [1.05, 5.35, 8.25], [7.99, 3.1, 3.47], [6.38, 0.21, 1.71], [2.0, 0.3, 3.82], [1.56, 0.36, 2.36], [4.33, 7.68, 1.56], [1.33, 8.46, 6.23], [5.9, 5.18, 1.33], [7.87, 1.02, 3.15], [6.32, 1.86, 4.8], [3.88, 5.52, 5.73], [3.2, 8.14, 0.55], [0.42, 2.03, 3.63], [5.89, 4.08, 6.02], [2.29, 4.94, 7.59], [4.59, 3.82, 3.03], [7.66, 6.81, 2.56], [7.89, 3.58, 7.75], [2.17, 7.37, 6.97], [3.39, 8.36, 3.81], [2.17, 7.12, 0.84], [4.59, 6.45, 4.73], [7.37, 6.13, 7.1], [0.47, 1.35, 2.27], [6.81, 2.09, 3.35], [5.03, 7.72, 5.52], [2.97, 5.94, 1.25], [7.08, 0.66, 5.36]]}}, "density": {"method": "It's an input.", "g_per_cm3": 3.04}, "pressure": {"method": "The static pressure at that density, in r²SCAN+rVV10 by our DFT code.", "known_error": "It was within 1.5 GPa of VASP's in 19 films. It depends on the quench, and isn't a prediction of a deposited film's stress.", "caution": "Some of these results are doubtful; see the notes after them.", "gpa": 26.9, "notes_on_the_results": {"caution": ["At this density the quenched network is strongly compressed, so the values below aren't those of a film that is free of stress."]}}, "thermal_conductivity": {"method": "Calculated by the harmonic theory of Allen and Feldman, in r²SCAN+rVV10 without spin, by our plane-wave PAW DFT code. That relaxed the cell's atoms again at its volume, to 0.003 eV/Å, and found its force constants by perturbation theory, at 500 eV and the k-point (¼, ¼, ¼). They were interpolated to 4×4×4 wavevectors. The long-ranged forces of the Born charges are left out in this cell, where the filled and empty levels at that k-point, which may be a defect's, lie within 0.5 eV, and the levels there are smeared by 0.05 eV. A mode's diffusivity sums its couplings to the others by the heat flux, and we gave that sum's delta function a Gaussian's standard deviation of 2.7 meV, which is four spacings of the lower half of the modes. The modes have Bose–Einstein statistics, and the structure is frozen at every temperature. Anharmonicity, the long free paths of sound waves, any electrons' heat and a film's interfaces are left out.", "known_error": "It failed its check, and can read far too low. For 17 films of silicon nitride, silicon and carbon at room temperature, it gave a median 0.7 of the measured value, and 0.4 to 1.0 for eight in ten. It told them apart no better than one constant does. Hydrogenated silicon came out at a third of the measured value, and a bulk diamond-like carbon at under a tenth. Three carbon films read 0.8 to 1.5 at room temperature, and 0.4 to 0.9 at 100 K.", "cautions": ["Some of these results are doubtful; see the notes after them."], "at_300_k_w_per_m_k": 2.06, "along_x_y_and_z_at_300_k_w_per_m_k": [1.94, 2.2, 2.04], "by_temperature_w_per_m_k": {"100 K": 0.463, "150 K": 0.904, "200 K": 1.34, "250 K": 1.73, "300 K": 2.06, "400 K": 2.54, "500 K": 2.85, "600 K": 3.05}, "notes_on_the_results": {"cautions": ["In this cell, halving or doubling the Gaussian changes the value at 300 K by 11%.", "In this cell, halving or doubling the Gaussian changes the value at 100 K by 32%."]}}, "run_times": ["r²SCAN+rVV10 relaxation, perturbation theory and Allen–Feldman sums in our DFT code (100 atoms): 262 s on 16 vCPUs (AMD EPYC)."]}